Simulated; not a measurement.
{"formula": "Sr2CdIrO6", "space_group": "P2_1/c", "property": "band gap", "method": {"name": "HSE06, without phonons or spin–orbit coupling", "program": "dft", "known_error": "In our one test on a magnet of a 4d or 5d metal HSE06's gap was about 2 eV wider than the measured one, and in 44 magnetic insulators of 3d metals it missed by 0.7 eV on average."}, "notes": ["Whether the gap is direct is judged in the zone of the magnetic cell, which is twice as large as the crystal's primitive cell and folds its bands.", "Spin–orbit coupling, which is left out, may change this gap.", "The remaining notes are on the crystal's structure and ground state.", "The magnetic orders were compared without spin–orbit coupling, which is strong on Ir, and can change which is lowest.", "r²SCAN can choose the wrong magnetic order, or give one to a crystal that really has none."], "caution": "The crystal's structure or ground state is in some doubt; see the notes after the results.", "values": {"band_gap_eV": 2.04, "gap_type": "indirect, but nearly direct", "least_direct_gap_eV": 2.05, "band_gap_with_spin_orbit_eV": null}, "structure": {"cell": {"a": 5.716, "b": 5.85, "c": 9.915, "beta": 125.07}, "sites": [["Sr", "4e", 0.2598, 0.0474, 0.7493], ["Cd", "2a", 0, 0, 0], ["Ir", "2d", 0.5, 0, 0.5], ["O", "4e", 0.1875, 0.0257, 0.2702], ["O", "4e", 0.2668, 0.6874, 0.0399], ["O", "4e", 0.3638, 0.2289, 0.0469]], "relaxed_in": "r²SCAN", "starting_structure": "a calculated one from the Alexandria database"}, "ground_state": {"method": "r²SCAN", "program": "dft", "energy_above_hull_meV_per_atom": 0, "band_gap_eV": 0.87, "band_gap_with_spin_orbit_eV": 0.67, "magnetic_order": "antiferromagnetic"}, "notes_on_the_results": {"notes": ["HSE06 with spin–orbit coupling isn't set up here for magnets. The change that the coupling makes in r²SCAN would leave a gap of 1.85 eV, but what it does to this partly filled shell there needn't hold in HSE06.", "The remaining notes are on the crystal's structure and ground state.", "The ground state's band edges weren't searched for again with spin–orbit coupling, so its gap with that may be too wide."]}, "run_times": {"this_property": ["HSE06 single point with band energies (40 atoms, 16 k-points, bands at 5 k-points, spin-polarised): 4.6 min on 32 vCPUs (Intel Xeon)."]}}